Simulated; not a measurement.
{"formula": "YPdF7", "space_group": "P2_1/c", "property": "refractive index and optical absorption", "method": {"name": "r²SCAN by independent particles, moved to HSE06's gap, without excitons, local fields, phonons or spin–orbit coupling", "program": "dft", "known_error": "In our tests on 54 crystals with direct gaps over 1.2 eV, it missed the refractive index measured below the gap by 3% on average, while Abbe numbers were about a quarter too high, and absorption near the edge was often only half the measured."}, "notes": ["If this gap lies between the filled and the empty d levels of Pd, excitations within that shell can absorb light far below it.", "The onsets share the error of HSE06's gap. We have no test on such crystals, and in our tests on nine compounds of Pd, Pt or Ir without moments, none an oxide, fluoride or chloride, HSE06 missed the measured gap by 0.3 eV on average, either way.", "Coordinates of k are in the reciprocal axes of the conventional cell.", "The remaining notes are on the crystal's structure and ground state.", "In our tests on compounds of Rh, Ir, Pd, Pt or Au with oxygen or a halogen, the gap in r²SCAN was typically 30 to 50% narrower than HSE06's, which may itself be too wide."], "values": {"refractive_index_at_long_wavelengths": 1.69, "electronic_permittivity": 2.84, "refractive_index_at_589_nm": 1.72, "refractive_index_at_589_nm_by_polarisation": {"nearly perpendicular to the ab plane": 1.71, "along b": 1.71, "at 7° from a": 1.73}, "birefringence_at_long_wavelengths": 0.016, "birefringence_at_589_nm": 0.017, "abbe_number": 29, "onset_of_direct_absorption_at_1_per_μm_eV": 4.27, "onset_above_band_gap_eV": 0.15, "onset_of_direct_absorption_at_10_per_μm_eV": 4.6, "direct_absorption_at_589_nm_per_μm": 0, "efficiency_of_an_ideal_solar_cell_0.5_μm_thick_by_direct_absorption_percent": 0.0}, "structure": {"cell": {"a": 8.732, "b": 5.404, "c": 11.793, "beta": 117.67}, "sites": [["Y", "4e", 0.1871, 0.2371, 0.264], ["Pd", "4e", 0.272, 0.7412, 0.0427], ["F", "4e", 0.0259, 0.7471, 0.9517], ["F", "4e", 0.0345, 0.5983, 0.7307], ["F", "4e", 0.2563, 0.5581, 0.1759], ["F", "4e", 0.277, 0.0378, 0.1323], ["F", "4e", 0.2746, 0.0626, 0.4601], ["F", "4e", 0.2945, 0.5703, 0.4144], ["F", "4e", 0.4813, 0.2231, 0.3615]], "relaxed_in": "r²SCAN", "starting_structure": "a guess, made by putting other elements into another crystal's structure, and relaxing or resizing it with learned potentials"}, "ground_state": {"method": "r²SCAN", "program": "dft", "energy_above_hull_meV_per_atom": 0, "magnetic_order": "none"}, "notes_on_the_results": {"notes": ["Every transition is moved up by 1.76 eV, which makes the least direct gap 4.12 eV, as in HSE06. That is also its band gap.", "The transition across r²SCAN's least direct gap, at a point near k = (0.5, 0.43, 0), is forbidden or nearly so: its Kane energy 2|p|²/m is under 0.01 eV. No transition at that point up to 3.0 eV higher has a mean Kane energy of 1 eV.", "The polarisations' onsets lie close together: their spread, from where one reaches 1 per μm to where all do, is 0.03 eV.", "Up to 11 eV, the mean ε₂, smoothed by 0.1 eV, has 5 peaks, of which the lowest in energy and the most prominent are 0.82 at 4.7 eV, 3.0 at 6.8 eV, 8.8 at 7.9 eV and 0.23 at 10.1 eV."]}, "run_times": {"this_property": ["HSE06 single point with band energies (36 atoms, 30 k-points, bands at 8 k-points): 50 s on 32 vCPUs (AMD EPYC).", "r²SCAN single point with independent-particle optics (36 atoms, 36 k-points, 18-point k-mesh for the optics, 302 bands, k·p interpolation between the k-points): 45 s on 16 vCPUs (AMD EPYC).", "r²SCAN single point with independent-particle optics (36 atoms, 36 k-points, 1 k-point for the optics, 91 empty bands): 20 s on 16 vCPUs (AMD EPYC).", "Together these used 44 vCPU-minutes."]}}